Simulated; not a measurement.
{"formula": "Sr3Au2In4", "space_group": "C2/m", "property": "Mössbauer parameters", "of": {"nucleus": "197Au"}, "method": {"name": "r²SCAN", "program": "dft", "known_error": "Those of linear gold(I) were 11 to 38% too small, and those of square-planar gold(III) up to 1.9 mm/s off, most of all where the measured one is near zero."}, "notes": ["Spin–orbit coupling is left out, which can move the gradients at and beside Au and In. In our tests it moved some heavy elements' by next to nothing, and Bi's in Bi₂Se₃ by over half.", "The line was fitted to shifts from −1.47 to +2.45 mm/s, so one outside that range may be further off."], "structure": {"cell": {"a": 11.858, "b": 4.81, "c": 9.548, "beta": 112.14}, "sites": [["Sr", "2a", 0, 0, 0], ["Sr", "4i", 0.3155, 0, 0.3615], ["Au", "4i", 0.4011, 0, 0.7328], ["In", "4i", 0.0152, 0, 0.3525], ["In", "4i", 0.2546, 0, 0.9129]], "relaxed_in": "r²SCAN", "starting_structure": "a calculated one from the Alexandria database"}, "values": {"sites": {"Au": {"isomer_shift_mm_per_s": null, "quadrupole_splitting_mm_per_s": 4.07, "Vzz_1e21_V_per_m2": 38.3, "asymmetry": 0.09, "Vzz_axis": "at 88° to its shortest bond (to In)"}}}, "ground_state": {"method": "r²SCAN", "program": "dft", "energy_above_hull_meV_per_atom": 14, "magnetic_order": "none"}, "notes_on_the_results": {"notes": ["The parameters are for atoms at rest. Velocities are for the γ ray of 77.3 keV. The splitting has the sign of eQVzz, for the ground level's tabulated quadrupole moment Q of +547 mb (Stone, IAEA, INDC(NDS)-0833, 2021).", "At Au the isomer shift comes out as +4.57 mm/s.", "By Löwdin's projections in the DFT code, Au's d orbitals hold 9.67 electrons, and dxy + dx²−y² − (dxz + dyz)/2 − dz² is −0.05, with z along the axis of Vzz. These counts move charge from anions to cations, so they compare only between sites with like neighbours, and to about 0.03 electron. A positive imbalance makes Vzz more positive, but uneven p orbitals, which aren't counted, often outweigh it.", "The isomer shift is against a source in Pt, from the density at the nucleus by a straight line that is fitted to the measured shifts of 12 sites. It misses those by nearly a fifth of their range, so the shift isn't given as a value."]}, "run_times": {"this_property": ["r²SCAN single point with electric field gradients (9 atoms, 1,728 k-points): 57 s on 16 vCPUs (Intel Xeon).", "r²SCAN single point with electric field gradients on a coarser k-mesh as a check (9 atoms, 810 k-points): 2.4 min on 4 vCPUs (Intel Xeon).", "r²SCAN single point (9 atoms, 400 k-points): 11 s on 16 vCPUs (AMD EPYC).", "Together these used 28 vCPU-minutes."]}}